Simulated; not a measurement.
{"property": "how strain changes a hop's barrier", "host": "hexagonal La2O3", "formula": "La2O3", "defect": "Ca on a site of La paired with a vacancy of La", "symbol": "Ca_La–v_La", "method": "Plane-wave PAW DFT, in a supercell of 120 sites with one k-point away from Γ, Gaussian smearing of 0.01 eV and no symmetry, at 0 K and without vibrations, dispersion or spin–orbit coupling. The starts are the lowest form and the highest saddle of the lowest path for long-range travel that a search with elastic bands had found in r²SCAN, without strain and with an older build. That path keeps the vacancy within 5.6 Å of the guest. r²SCAN relaxed the atoms to 0.005 eV/Å without strain, and to 0.01 at each strain of the series. The saddle, to twice those forces, came from a minimum-mode search that tested its curvature and order once but not its ends, and was mostly followed by relaxations across that mode and our own Newton steps along it. HSE06 and PBEsol each moved the atoms again, without strain. Each method has its own lattice and elastic constants, and its cutoff's middle is 570 eV in r²SCAN, 510 eV in HSE06 and 510 eV in PBEsol. Each relaxed cell was searched for lower electronic states. A strained one starts from the unstrained structure and magnetic order, so another form may come lower under strain. Dipoles come from the stress less the perfect supercell's, averaged over the defect's own symmetry. Charged formation energies have Kumagai and Oba's correction, with r²SCAN's static permittivity and its slope in the strain. Their dipoles take the band edge's own slope, in place of the program's estimated offset. A barrier is a plain difference of energies.", "known_error": "This kind missed its check against measurements. The main methods missed five measured migration volumes, all small, by 93% of their mean size on average. Only one was in a host with a gap, germanium, where r²SCAN has the right sign but over twice the size. No saddle's anisotropy was checked. A migration volume can depend on the supercell's size, mostly in oxides and Ge. In r²SCAN a larger supercell changed 13 of 77 migration volumes by over 10% and 0.5 Å³, with a median of 19% among those. Ten of them were among the 32 in oxides, and two among the five in Ge.", "definitions": "Strain and stress are positive in tension. The conventional cell's a lies along x and its b in the plane of x and y, and tensors are listed as xx, yy, zz, yz, xz and xy. The elastic dipole is minus the formation energy's slope in the strain, with the atoms' chemical potentials fixed. The relaxation volume is that energy's slope in the pressure, where 1 Å³ is 6.24 meV/GPa. It's the crystal's change of volume at a fixed number of sites. An atom's listed neighbours are only its nearest, and may leave out bonds that are over about a tenth longer. So these volumes and the series leave out the new site that a vacancy's atom may take elsewhere, which its formation volume and enthalpy would include. A charged defect's values depend on where its electrons go, and have the Fermi level tied to the valence band's top unless they name the conduction band. Where a strain splits either edge, dipoles and slopes take its mean. In this host two valleys of the valence band's top are nearly level, so its slope is a blend of theirs. The barrier is the saddle's energy over the lowest form's, which needn't lie beside it, and leaves out the defect's formation. The migration dipole is the saddle's less the mean over the lowest form's orientations, and a positive migration volume means that pressure raises the barrier. Under biaxial strain the crystal is a film on the named plane with a free face, and under uniaxial stress a bar along the named direction with free sides, both by linear elasticity. Slopes are for the printed orientation under each equivalent plane or direction. The series takes at each sign the one that lowers the energy most, as if the defect could turn, and does so for the form and the saddle separately, so it gives the easiest copy of this hop, which needn't be enough for long-range travel. The barrier's slopes hold only while a strain splits the lowest form's orientations by less than kT.", "notes": ["The guest and the vacancy have formal charges of one sign, so the pair may not stay together.", "Another saddle on the path lay within 0.15 eV of this one, and could become the highest under strain.", "Another form lay within 0.15 eV of the lowest, and could fall below it under strain.", "Another path's top lay within 0.15 eV of this saddle, and could come lower under strain.", "This charge needn't be the stable one at a given Fermi level.", "Without strain, one such path runs only within one plane, or any equivalent one, and the search found none as low that spreads further.", "In r²SCAN the correction for the charge's images gives +7 Å³ of the relaxation volume of the lowest form, which is less sure for that.", "In r²SCAN the correction for the charge's images gives +7 Å³ of the relaxation volume of the saddle, which is less sure for that."], "host_crystal": {"space_group": "P-3m1", "a_b_c_Å": {"r²SCAN": [3.935, 3.935, 6.127], "HSE06": [3.919, 3.919, 6.139], "PBEsol": [3.906, 3.906, 6.041]}, "volume_per_atom_Å3": {"r²SCAN": 16.43, "HSE06": 16.33, "PBEsol": 15.97}, "bulk_modulus_GPa": {"r²SCAN": 116, "HSE06": 117, "PBEsol": 117}, "elastic_constants_in_r²SCAN_GPa": {"C11": 212, "C12": 127, "C13": 85, "C14": 31, "C24": -31, "C33": 134, "C44": 64, "C56": 31, "C66": 43}, "band_gap_eV": {"r²SCAN": 4.23, "HSE06": 5.28, "PBEsol": 3.77}, "gap_under_pressure_meV_per_GPa": {"r²SCAN": 1.8, "HSE06": 5.2, "PBEsol": 2.1}}, "lowest_form": {"charge": -4, "net_spin_μB": 0, "structure_in_r²SCAN": {"point_group_within_0.1_Å": "m", "in_words": "One Ca has 4 O at 2.28 to 2.41 Å and 1 O at 2.73 Å, and lies on a site of La, which in the perfect crystal has 7 neighbours at a mean 2.53 Å. A site of La, which in the perfect crystal has 7 neighbours at a mean 2.53 Å, is empty, with 3 O at 2.52 to 2.53 Å, 3 O at 3.03 to 3.06 Å and 1 O at 3.31 Å from its middle. The host's other largest moves are O by 0.86 Å, O by 0.35 Å, O by 0.34 Å and O by 0.31 Å.", "nearest_atoms_Å": ["Ca -1.98 -1.14 -1.51", "O -1.97 1.07 -0.98", "O -0.05 -2.25 -0.99", "O -3.92 -2.27 -0.95", "O -1.99 -1.15 0.90", "O 1.97 -1.26 0.76", "O -0.11 2.35 0.76", "O 4.06 2.36 0.75", "O -0.17 -0.10 -3.28", "O -0.21 -0.13 3.17", "O 4.19 -0.15 3.13", "O 1.97 3.75 3.12", "O 1.98 1.16 -1.80", "O 1.98 3.72 -3.25"]}, "Bader_charges_and_volumes_in_r²SCAN": "Ca +1.56 e and 12.5 Å³; the perfect host's La +2.09 e and 18.8 Å³; the perfect host's O -1.39 e and 14.8 Å³", "elastic_dipole_eV": {"r²SCAN": [11.9, 12.2, 0.9, 0.1, 0.2, -0.2], "HSE06": [11.7, 12.1, 5.2, 0.1, 0.1, -0.3], "PBEsol": [8.0, 8.2, 4.9, 0.1, 0.2, -0.2]}, "relaxation_volume_Å3": {"r²SCAN": 6.8, "HSE06": 10.6, "PBEsol": 8.3}, "relaxation_volume_with_the_Fermi_level_at_the_conduction_band_Å3": {"r²SCAN": 5.7, "HSE06": 7.3, "PBEsol": 6.9}}, "saddle": {"charge": -4, "net_spin_μB": 0, "structure_in_r²SCAN": {"point_group_within_0.1_Å": "1", "in_words": "One Ca lies between the sites, with 2 O at 2.10 to 2.19 Å, 2 O at 2.38 to 2.42 Å and 1 La at 3.03 Å. A site of La, which in the perfect crystal has 7 neighbours at a mean 2.53 Å, is empty, with 3 O at 2.35 to 2.50 Å, 3 O at 2.92 to 3.04 Å and 1 O at 3.22 Å from its middle. A site of La, which in the perfect crystal has 7 neighbours at a mean 2.53 Å, is empty, with 3 O at 2.38 to 2.61 Å and 4 O at 2.95 to 3.04 Å from its middle. The host's other largest moves are O by 0.77 Å, O by 0.55 Å, O by 0.35 Å and O by 0.34 Å.", "nearest_atoms_Å": ["Ca -0.41 -0.20 0.21", "O 1.40 0.70 0.82", "O -0.82 -0.52 -1.92", "O -0.84 -2.54 0.62", "O -2.65 0.49 0.57", "O -0.79 4.17 0.61", "O 3.25 -2.81 0.63", "O -3.00 3.03 -1.69", "O -0.75 1.70 2.89", "O 1.43 3.06 -1.76", "La -2.98 -1.77 -0.08", "O 3.34 -0.30 -1.78", "O 1.12 -4.18 -1.72", "O 1.17 -1.58 3.12", "O -1.05 -0.60 4.69"]}, "Bader_charges_and_volumes_in_r²SCAN": "Ca +1.53 e and 13.9 Å³", "elastic_dipole_eV": {"r²SCAN": [25.2, 16.2, 7.5, -1.6, -1.9, 6.9], "HSE06": [25.6, 15.6, 12.3, -1.9, -1.8, 6.9], "PBEsol": [20.7, 12.1, 11.2, -1.5, -2.0, 6.7]}, "relaxation_volume_Å3": {"r²SCAN": 17.0, "HSE06": 21.2, "PBEsol": 17.9}, "relaxation_volume_with_the_Fermi_level_at_the_conduction_band_Å3": {"r²SCAN": 15.9, "HSE06": 17.9, "PBEsol": 16.5}}, "hop": {"largest_moves_between_its_ends": "Ca by (-2.0, 3.4, 0.0) Å", "barrier_eV": {"r²SCAN": 1.74, "HSE06": 1.69, "PBEsol": 1.69}, "migration_dipole_eV": {"r²SCAN": [13.1, 4.2, 6.7, -1.6, -1.9, 6.9], "HSE06": [13.7, 3.7, 7.1, -1.9, -1.8, 6.9], "PBEsol": [12.6, 4.0, 6.3, -1.5, -2.0, 6.7]}, "migration_volume_Å3": {"r²SCAN": 10.2, "HSE06": 10.6, "PBEsol": 9.6}, "slopes_of_the_barrier": {"meV_per_%_of_biaxial_strain": {"(0 0 1)": {"r²SCAN": -88, "HSE06": -89, "PBEsol": -85}}, "meV_per_%_of_strain_under_uniaxial_stress": {"[1 0 0]": {"r²SCAN": -102, "HSE06": -116, "PBEsol": -97}, "[1 1 0]": {"r²SCAN": -84, "HSE06": -78, "PBEsol": -82}, "[0 1 0]": {"r²SCAN": 135, "HSE06": 149, "PBEsol": 129}}}, "classical_rates_with_an_assumed_prefactor_of_1e13_per_s": {"at_400_°C": {"log10_of_hops_per_s": {"r²SCAN": 0.0, "HSE06": 0.4, "PBEsol": 0.3}, "factor_at_1_GPa_of_pressure": {"r²SCAN": 0.33, "HSE06": 0.32, "PBEsol": 0.36}, "range_of_the_methods_in_decades": 0.4}}}, "agreement_of_the_methods": "Each of the defect's volumes and slopes has 3 methods. Of the 9 that aren't close to zero, they agree on every sign, and their range is a median 14% of the largest size. With r²SCAN in a supercell of 240 sites with its own shape and k-point, the migration volume is 10.8 Å³ against 10.2, which differs by 4% of the host's volume per atom. Its dipole's components change by up to 0.8 eV and its principal values by 0.8, of at most 17.4. The barrier there is 1.64 eV against 1.74, a change of 6%.", "series_in_r²SCAN": {"hydrostatic_pressure": {"volume_change_%": [-1.5, 0.0, 1.5], "pressure_GPa": [1.79, 0.0, -1.68], "lowest_form": {"mean_distance_from_Ca_to_its_4_nearest_O_Å": [2.315, 2.321, 2.326], "mean_distance_from_an_empty_site_of_La_to_its_neighbours_Å": [2.825, 2.858, 2.893]}, "saddle": {"mean_distance_from_Ca_to_its_2_nearest_O_Å": [2.139, 2.145, 2.159], "mean_distance_from_an_empty_site_of_La_to_its_neighbours_Å": [2.748, 2.784, 2.809]}, "barrier_eV": [1.845, 1.741, 1.63]}, "biaxial_strain_on_(0 0 1)": {"strain_%": [-2.0, -1.0, 0.0, 1.0, 2.0], "stress_GPa": [-5.02, -2.41, 0.0, 2.2, 4.2], "volume_change_per_unit_strain": 0.73, "lowest_form": {"mean_distance_from_Ca_to_its_4_nearest_O_Å": [2.313, 2.316, 2.321, 2.328, 2.338], "mean_distance_from_an_empty_site_of_La_to_its_neighbours_Å": [2.824, 2.841, 2.858, 2.877, 2.896]}, "saddle": {"mean_distance_from_Ca_to_its_2_nearest_O_Å": [2.138, 2.142, 2.145, 2.149, 2.162], "mean_distance_from_an_empty_site_of_La_to_its_neighbours_Å": [2.758, 2.772, 2.784, 2.798, 2.801]}, "barrier_eV": [1.913, 1.826, 1.741, 1.648, 1.553]}, "uniaxial_stress_along_[1 0 0]_unless_another_is_named": {"strain_%": [-1.0, 0.0, 1.0], "stress_GPa": [-0.89, 0.0, 0.87], "volume_change_per_unit_strain": 0.14, "lowest_form": {"direction": ["[1 0 0]", null, "[0 1 0]"], "mean_distance_from_Ca_to_its_4_nearest_O_Å": [2.319, 2.321, 2.322], "mean_distance_from_an_empty_site_of_La_to_its_neighbours_Å": [2.856, 2.858, 2.863]}, "saddle": {"direction": ["[0 1 0]", null, "[1 0 0]"], "mean_distance_from_Ca_to_its_2_nearest_O_Å": [2.148, 2.145, 2.145], "mean_distance_from_an_empty_site_of_La_to_its_neighbours_Å": [2.783, 2.784, 2.793]}, "barrier_eV": [1.614, 1.741, 1.648]}}, "run_times": ["r²SCAN relaxation and search for lower states of the perfect supercell, in the DFT code (120 atoms): 177 s on 8 vCPUs (AMD EPYC).", "r²SCAN relaxation and search for lower states, in the DFT code (119 atoms): 168 s on 8 vCPUs (AMD EPYC).", "r²SCAN relaxations and searches for lower states under strain of the perfect supercell, in the DFT code, 4 runs (120 atoms): 318 to 698 s each on 8 vCPUs (AMD EPYC).", "r²SCAN relaxations and searches for lower states under strain, in the DFT code (119 atoms): 2,422 s on 8 vCPUs (AMD EPYC 9755).", "r²SCAN saddle search and search for lower states, in the DFT code (119 atoms): 1,138 s on 8 vCPUs (Intel Xeon).", "r²SCAN saddle searches and searches for lower states under strain, in the DFT code (119 atoms): 3,113 s on 8 vCPUs (Intel Xeon).", "HSE06 relaxation and search for lower states of the perfect supercell, in the DFT code (120 atoms): 48 s on one H200.", "HSE06 relaxation and search for lower states, in the DFT code (119 atoms): 31 s on one H100.", "HSE06 saddle search and search for lower states, in the DFT code (119 atoms): 37 s on one H100.", "PBEsol relaxation and search for lower states of the perfect supercell, in the DFT code (120 atoms): 154 s on 8 vCPUs (AMD EPYC).", "PBEsol relaxation and search for lower states, in the DFT code (119 atoms): 165 s on 8 vCPUs (Intel Xeon).", "PBEsol saddle search and search for lower states, in the DFT code (119 atoms): 167 s on 8 vCPUs (Intel Xeon).", "r²SCAN relaxation and search for lower states of the perfect supercell, in the DFT code (240 atoms): 481 s on 16 vCPUs (AMD EPYC).", "r²SCAN relaxation and search for lower states, in the DFT code (239 atoms): 1,043 s on 16 vCPUs (AMD EPYC 9755).", "r²SCAN saddle search and search for lower states, in the DFT code (239 atoms): 1,207 s on 16 vCPUs (AMD EPYC 9755)."]}